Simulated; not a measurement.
{"what": "One Ar atom of 50 eV hits a rearranged form of amorphous SiO₂ with F, at 75° from the normal, as an ion from a plasma would", "aimed_at": "point 2 of an evenly scattered sequence, travelling at 36° from the x axis", "series": "Other records change one of the energy, the projectile, the angle, the aim and the surface.", "method": "Born–Oppenheimer dynamics on r²SCAN forces from plane-wave PAW DFT in VASP, at a cutoff of 400 eV, with the PAW files O_GW_new, Si_GW, H_GW, F_GW_new and Ar_GW, the Γ point, Gaussian smearing of 0.08 eV and no dipole correction. Our script moved the atoms by velocity Verlet, with a varying time step. The slab was relaxed in r²SCAN, to forces of 0.12 eV/Å, and starts at rest, with no thermal or zero-point motion. The Ar arrives as a neutral atom with 50 eV far from the surface, and stands for an ion that has been neutralised on its way in. The atoms at the slab's back are on weak springs, with friction and a mass of at least 16 daltons, so that they take up the shock as a deep solid would. Atoms over 6.8 Å to the side of the first contact have a weaker friction, which takes up what would have spread sideways, unless the projectile has touched them or they're off their sites. Spin-polarised states are tried as atoms come loose. They're also tried every 70 steps while a bond is broken. Up to 32 more trials come every four steps while a recoil of B, C, N, O, S, Se, Mo or W that has been torn from its bonds has no moment, or has come back with a high spin (when a lower one is tried), and up to 20 of them every ten steps while a bond is broken and there's no spin. A torn recoil counts as loose. If a trial's state is lower, and the atom or group that gains the moment is loose, that gets the difference back as motion, having been pulled back by too high a state. Otherwise the difference is lost. Whatever comes clear of the slab is taken out of the cell, and its energy is corrected for the rest of its way by calculating it and the slab apart. The run ends 60 fs after the last atom had 1 eV or was on its way out, or at a limit of time or steps. It goes on for up to 510 fs after the hardest collision while a halogen, or a projectile heavier than He, is driven in and most of the energy is potential, since it may then rebound. If a bond has changed, an atom other than H is over 2 Å from its place, or the slab has gained or lost an atom, it's then relaxed with its back held, which is a sudden quench. Any fall to another spin state that VASP made by itself, between trials, counts in the total's error.", "surface": "The slab was cut from a glass that the learned potential PET-MAD-S 1.6 quenched from the melt, and that r²SCAN+rVV10 relaxed to zero stress. Its lower part is held, and the cut bonds there are capped with H or OH. That potential chose which silanols to condense, and annealed the top, and r²SCAN+rVV10 then chose among several forms. F took the place of every silanol's OH, and one Si bears two. This is one patch of 1.5 nm² of one glass, whose sites differ from each other and from other patches'. It has strained small rings, and hollows about 5 Å deep. Its highest filled level lies at its back. All that, and any count in its name, describes the surface as it was first made. A further search with nothing added, on learned potentials and then in DFT, found a rearranged form, which is the start here. Its energy against the first, in eV a cell, is -1.61 in r²SCAN+rVV10, -1.81 in RPBE and -1.60 in rev-vdW-DF2. Back bonds broken: 3 Si–O. New ones: 3 Si–O. A real surface needn't have this form. For this impact it was repeated sideways, to 2 times the area. The cell is Si₅₈O₁₀₈F₁₂H₁₂, over 290 Å², and 10.7 Å thick. Here only 38 atoms count as its back, and the rest are free.", "known_errors": "This is one trajectory, and no yield or mean. The first collision changes smoothly with the aim and the energy, but what leaves and what damage stays can change wholly with a shift of a few tenths of an Å, as a real surface's vibrations would bring. The surface is undamaged, where one under a plasma is soon disordered. The electrons stay in their ground state, so an ion's neutralisation energy and any heating of the electrons are left out. Along the part of its path that lies no more than 1 Å outside the slab, Lindhard and Scharff's formula puts the projectile's loss to them at 2.7 eV (5% of its energy), which is only a rough guide for so slow an atom, and ignores the slab's gap, which should lessen it. The usual cells' sizes and frictions were tested with the learned potential NEP89 and a ZBL repulsion, on 780 impacts of Ar at 25 to 75 eV on 13 surfaces, against cells of about 800 to 1,500 atoms, which for the amorphous ones were wider but no deeper. The projectile's fate was the same in 97%, and the energy that it kept differed by a mean 0.4% of the impact's. Where either cell lost an atom off its top, both lost as many in about 70%. The counts of broken bonds differed by 28% of their mean. This sort of impact hasn't been checked against measurements.", "depths": "Depths count down from the host's top, which is the highest atom of its own elements in the slab at rest, outside any loose molecule, and are negative above that. Bonds are judged by distance.", "first_atoms_near_the_line_of_flight_in_r²SCAN": [{"atom": "O", "depth_Å": 0.0, "off_the_line_by_Å": 0.64, "bonded_to": "2 Si", "its_shortest_bond_Å": 1.61, "Bader_charge_e": -1.61}, {"atom": "Si", "depth_Å": 0.43, "off_the_line_by_Å": 1.35, "bonded_to": "3 O and 1 F", "its_shortest_bond_Å": 1.57, "Bader_charge_e": 3.24}, {"atom": "O", "depth_Å": 0.82, "off_the_line_by_Å": 1.04, "bonded_to": "2 Si", "its_shortest_bond_Å": 1.61, "Bader_charge_e": -1.61}, {"atom": "Si", "depth_Å": 1.35, "off_the_line_by_Å": 1.48, "bonded_to": "3 O and 1 F", "its_shortest_bond_Å": 1.58, "Bader_charge_e": 3.24}], "the_hardest_collision": {"about": "The step with the greatest force on the projectile, before anything had left. Its potential energy counts from the slab at rest and the projectile far away, and is a single point in each method on r²SCAN's structures.", "fs": 54.7, "depth_Å": -0.97, "nearest_atom": "O", "distance_Å": 1.51, "r²SCAN_force_eV_per_Å": 36.4, "the_projectile's_kinetic_energy_eV": 30.2, "potential_energy_eV": {"r²SCAN": 13.59, "r²SCAN+rVV10": 13.48, "PBEsol": 12.87, "RPBE": 13.87}, "the_methods'_spread": "1.00 eV, which is 2% of the impact's energy"}, "starting_structure": {"about": "36 atoms at and beneath the first contact, relaxed in r²SCAN. All places are in Cartesian Å, with x and y from the aim, and z from the host's top. The line of flight crosses x = y = 0 at z = 2.78.", "cell": [[11.864, 12.041, 0.0], [-12.232, 12.041, 0.0], [0.0, 0.0, 24.7]], "r²SCAN_gap_on_these_k-points_eV": 6.52, "atoms": ["F 8.46 3.65 0.84", "F 4.26 6.41 0.21", "O 6.39 4.89 0.00", "F 4.78 -1.72 -0.19", "Si 7.86 4.35 -0.43", "Si 5.11 5.51 -0.76", "O 8.84 5.58 -0.82", "O 4.14 4.32 -1.27", "Si 10.29 6.04 -1.35", "F 4.29 1.75 -1.39", "Si 3.96 -2.04 -1.49", "O 7.74 3.28 -1.64", "O 5.68 6.38 -1.99", "O 4.29 8.56 -2.00", "Si 4.21 3.05 -2.26", "O 1.02 -0.03 -2.56", "O 4.37 -1.00 -2.65", "Si 5.38 7.71 -2.86", "Si 7.18 2.99 -3.13", "O 2.85 2.94 -3.13", "O 6.78 8.46 -3.13", "O 5.56 3.14 -3.16", "O 0.71 4.56 -3.39", "O 7.61 1.48 -3.55", "O 2.04 7.42 -3.85", "Si 2.08 4.00 -4.07", "O 7.83 4.03 -4.19", "Si 4.25 -0.62 -4.21", "O 4.71 7.26 -4.27", "O 3.20 5.13 -4.32", "O 2.86 0.19 -4.44", "Si 7.12 0.25 -4.48", "O 5.50 0.32 -4.59", "Si 3.25 6.70 -4.67", "Si 9.01 3.95 -5.29", "O 1.55 3.39 -5.46"]}, "run_times": ["r²SCAN relaxation in VASP, 2 runs (190 atoms): 3,731 to 4,796 s each on 32 vCPUs (AMD EPYC, Intel Xeon).", "single points of a free atom or molecule in VASP, in several spin states (r²SCAN), 2 runs (1 atoms): 32 to 85 s each on 16 vCPUs (AMD EPYC).", "a leg of a r²SCAN trajectory in VASP, 10 runs (191 atoms): 4,723 to 21,181 s each on 32 vCPUs (AMD EPYC, Intel Xeon).", "single points in VASP (r²SCAN, r²SCAN+rVV10, PBEsol, RPBE), 2 runs (190 to 191 atoms): 602 to 1,447 s each on 32 vCPUs (AMD EPYC, Intel Xeon).", "single points of a free atom or molecule in VASP, in several spin states (r²SCAN, r²SCAN+rVV10, PBEsol, RPBE) (1 atoms): 54 s on 16 vCPUs (AMD EPYC).", "r²SCAN single point in VASP, with Bader's charges by critic2 (190 atoms): 680 s on 32 vCPUs (AMD EPYC)."]}